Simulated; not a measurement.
{"layers_of": "acac", "formula": "C5H7O2", "series": "Only the coverage changes.", "abbreviations": {"acac": "acetylacetonate, C5H7O2"}, "face": "CoSi₂(110)", "about": "Part of a network of reactions for the thermal atomic layer deposition of CoSi2 on itself. The slab was cut from the crystal at rev-vdW-DF2's lattice (a = 5.349 Å), and is 7.6 Å thick, with its lowest 60% of atoms held and Co and Si outermost. In rev-vdW-DF2 its surface energy is 16% above that of the lowest face that was tried, (111), at chemical potentials midway between those of the film's equilibria with its two neighbouring solids. In rev-vdW-DF2's tests of this slab with Cl, CO and an adatom, a finer k-mesh than the energies' moved an energy of adsorption by up to 0.03 eV (1.8%), a wider cell (where the site was the same) by 0.02 eV (1.3%), and more held layers by 0.03 eV (1.8%), where the percentages are of those energies' mean size.", "method": "Plane-wave PAW DFT in our DFT code. rev-vdW-DF2 made the structures and vibrations, from starts that learned potentials proposed, and r²SCAN+rVV10, optB88-vdW and RPBE are single points on those structures. optB88-vdW is close kin to rev-vdW-DF2, so their agreement shows little. RPBE has no dispersion, so it binds large fragments too weakly, to the slab and to each other. A star marks what is adsorbed. Energies are electronic, with no zero-point energy unless they say so. PET-MAD ran with D3 dispersion. The slab is Co40Si80, with its lowest 72 atoms held, in a cell of 1.62 nm² by 27.5 Å, with a dipole correction. Its k-mesh is 2×2 shifted for structures and 2×2 shifted for energies, which are extrapolated from a Gaussian smearing of 0.2 eV. Each energy had a search for lower electronic states. rev-vdW-DF2's also tested for a magnet, and the other methods have spin only where it found one. Each layer is the lowest that was found with every copy whole and touching the slab, and with no atom of the slab over about 1.8 Å from its site. It has to repeat with the cell, so an order that doesn't fit is missed. Copies may not come within bonding distance, of about 1.25 single bonds, except by metal, Si or B atoms, or as bare P. Nothing here tests a layer against breaking up, or against a compound of the film. The cell holds only a few copies, and some counts can't pack evenly in it. So where the binding jumps, and by how much, depends on the cell as well as on the ligand. ", "known_errors": ["Against 9 binding energies of H, O and small molecules on Ru, Rh and Ir, derived from measurements, the mean absolute error was 0.33 eV (29% of the mean size) in rev-vdW-DF2, 0.49 (43%) in r²SCAN+rVV10, 0.33 (29%) in optB88-vdW and 0.29 (25%) in RPBE. In rev-vdW-DF2, all of them were too strong. RPBE's error is mostly that of NH₃ and two alkanes, which it binds too weakly or not at all. In rev-vdW-DF2, 7 differences between them of over 0.2 eV (0.61 on average) were 25% off, and 100% had the right sign. So rev-vdW-DF2 missed our pass mark (0.2 eV and 25%, with differences under 50% off and 85% right in sign). Trends between faces are barely tested. No measured case had a halogen, a precursor or a large ligand, or was on Mo or a compound.", "Against the 7 densest layers seen in vacuum on Ru and Rh, the mean absolute error was 0.10 of a layer (17% of the mean size) in rev-vdW-DF2, 0.14 (23%) in r²SCAN+rVV10, 0.10 (17%) in optB88-vdW and 0.08 (14%) in RPBE. Ours end where one more molecule binds by under 30 kT, partly at assumed temperatures, and Cl's and Br's were 56% and 31% too dense in rev-vdW-DF2, though slow sticking may limit the measured ones. Against 2 measured falls of binding with coverage on Ru, the mean absolute error was 0.18 eV (41% of the mean size) in rev-vdW-DF2, 0.15 (34%) in r²SCAN+rVV10, 0.18 (40%) in optB88-vdW and 0.07 (16%) in RPBE. So rev-vdW-DF2 met our pass mark (20% in the layers, and 0.2 eV and 50% in the falls). No measured case was of a large ligand, or on Mo or a compound.", "For 42 random fragments and faces, a search twice as long from another seed differed by 0.010 eV a copy on average over 216 counts (4% of their mean change with coverage), and 0.24 at worst, where no atom of the slab had moved by over 0.8 Å. Where one had, it was 0.037 eV a copy on average over 69 counts (11% of their mean change with coverage), and 0.23 at worst.", "In 54 random cases with no spin in the narrower cells, VASP's r²SCAN+rVV10 gave the changes in a copy's mean energy with coverage within 0.011 eV of this program's on average (2.4% of their mean size), and 0.05 eV at worst."], "search": "At each count the learned potential PET-MAD began 80 to 96 relaxations, of ordered and random arrangements and of changes to the lowest. Another learned potential also ranked the lowest, with short anneals. DFT relaxed up to 5 of each count, and a lower one may exist.", "reaction": "5 CH4(g) + 2 H2O(g) → acac* + 8.5 H2(g)", "how_to_read": "A further copy's energy is the mean for those added since the row before. Structures have z from the clean slab's highest atom, and leave out H. Distances between copies leave out H.", "clean_face_in_rev-vdW-DF2": {"sides_Å": [[13.1, 0.0], [-4.37, 12.35]], "repeats_of_its_smallest_cell": 8, "work_function_eV": 5.1, "highest_atoms_Å": "Co 7.64 6.18 -1.94; Co 1.09 6.18 -1.94; Co 5.46 3.09 -1.93; Co 9.83 0.00 -1.94; Co -1.09 3.09 -1.93; Co 3.28 0.00 -1.93; Co 3.28 9.26 -1.94; Co -3.28 9.26 -1.93; Si 9.84 6.94 -1.88; Si 3.29 6.94 -1.88; Si 7.66 3.85 -1.88; Si 12.02 0.76 -1.88; Si 1.10 3.85 -1.88; Si 5.47 0.76 -1.88; Si 5.47 10.03 -1.88; Si -1.08 10.03 -1.88; Si 7.63 8.50 -1.88; Si 1.08 8.50 -1.88; Si 5.45 5.41 -1.88; Si 9.81 2.32 -1.88; Si -1.10 5.41 -1.88; Si 3.26 2.33 -1.88; Si 3.26 11.59 -1.88; Si -3.29 11.59 -1.88; Co 6.55 9.26 0.00; Co 0.00 9.26 0.00; Co 4.37 6.18 0.00; Co 8.74 3.09 0.00; Co -2.18 6.18 0.00; Co 2.18 3.09 0.00; Co 6.55 0.00 0.00; Co 0.00 0.00 0.00; Si 6.56 6.94 -0.04; Si 0.01 6.94 -0.04; Si 4.38 3.86 -0.04; Si 8.75 0.76 -0.04; Si 10.93 3.85 -0.04; Si 2.19 0.77 -0.05; Si 2.20 10.03 -0.04; Si 8.75 10.03 -0.04; Si 8.72 5.41 -0.04; Si 2.17 5.42 -0.04; Si 6.54 2.32 -0.04; Si 6.54 11.59 -0.04; Si -0.01 2.32 -0.04; Si 0.00 11.58 -0.05; Si 4.35 8.50 -0.04; Si -2.20 8.50 -0.04"}, "layers": [{"copies": 1, "per_nm²": 0.6, "each_further_copy_eV": {"rev-vdW-DF2": 3.68, "r²SCAN+rVV10": 4.06, "optB88-vdW": 3.51, "RPBE": 6.01, "range": "2.50 eV, 58% of their mean size (0.55 eV without RPBE)", "signs": "agree"}, "in_rev-vdW-DF2": {"copies_by_their_bonds": {"C to 1 Co (×2); C to 1 Si; O to 1 Si (×2)": 1}, "bonds_to_the_slab_Å": {"C–Co": "2.23 to 2.27", "C–Si": "1.94", "O–Si": "1.70 to 1.72"}, "mean_bader_charge_e": -2.18, "work_function_eV": 4.71, "largest_move_of_a_slab_atom_Å": 0.33, "structure_Å": "C 1.10 7.37 2.66; C 0.43 6.48 1.62; O 1.25 5.33 1.40; C -1.02 6.22 1.98; C -1.86 5.11 2.00; C -2.98 5.02 3.00; O -1.51 3.87 1.47"}}, {"copies": 2, "per_nm²": 1.2, "each_further_copy_eV": {"rev-vdW-DF2": 3.6, "r²SCAN+rVV10": 3.94, "optB88-vdW": 3.45, "RPBE": 6.21, "range": "2.76 eV, 64% of their mean size (0.49 eV without RPBE)", "signs": "agree"}, "mean_of_all_copies_eV": {"rev-vdW-DF2": 3.64, "r²SCAN+rVV10": 4.0, "optB88-vdW": 3.48, "RPBE": 6.11}, "in_rev-vdW-DF2": {"copies_by_their_bonds": {"C to 1 Co; C to 1 Si (×2); O to 1 Si (×2)": 1, "C to 1 Co (×2); C to 1 Si; O to 1 Si (×2)": 1}, "bonds_to_the_slab_Å": {"C–Co": "2.09 to 2.16", "C–Si": "1.92 to 1.97", "O–Si": "1.69 to 1.73"}, "to_the_nearest_other_copy_Å": "3.26", "mean_bader_charge_e": -2.46, "work_function_eV": 4.58, "largest_move_of_a_slab_atom_Å": 0.43, "structure_Å": "C -4.22 9.41 2.82; C -3.45 9.87 1.59; O -2.32 9.02 1.42; C -3.24 11.38 1.52; C -1.93 12.17 1.57; C -1.84 13.02 2.83; O -0.73 11.41 1.43; C 7.38 -0.94 2.94; C 7.35 0.23 1.99; O 8.65 0.70 1.72; C 6.20 1.03 1.85; C 6.17 2.53 1.60; C 6.86 3.34 2.68; O 4.80 3.01 1.46"}}, {"copies": 3, "per_nm²": 1.9, "each_further_copy_eV": {"rev-vdW-DF2": 3.83, "r²SCAN+rVV10": 4.18, "optB88-vdW": 3.68, "RPBE": 6.34, "range": "2.66 eV, 59% of their mean size (0.50 eV without RPBE)", "signs": "agree"}, "mean_of_all_copies_eV": {"rev-vdW-DF2": 3.71, "r²SCAN+rVV10": 4.06, "optB88-vdW": 3.55, "RPBE": 6.19}, "in_rev-vdW-DF2": {"copies_by_their_bonds": {"C to 1 Co (×2); C to 1 Si; O to 1 Si (×2)": 3}, "bonds_to_the_slab_Å": {"C–Co": "2.10 to 2.27", "C–Si": "1.93", "O–Si": "1.70 to 1.73"}, "to_the_nearest_other_copy_Å": "3.36 to 3.51", "mean_bader_charge_e": -2.22, "work_function_eV": 4.25, "largest_move_of_a_slab_atom_Å": 0.5, "structure_Å": "C 7.86 13.36 2.92; C 7.96 12.19 1.99; O 6.68 11.62 1.75; C 9.16 11.42 1.92; C 9.25 9.93 1.63; C 8.55 9.07 2.66; O 10.63 9.52 1.51; C 1.07 7.49 2.72; C 0.40 6.60 1.67; O 1.18 5.41 1.50; C -1.07 6.39 1.99; C -1.89 5.27 2.03; C -3.04 5.18 2.99; O -1.47 4.02 1.56; C 4.29 2.65 2.63; C 4.96 3.56 1.61; O 6.31 3.13 1.41; C 4.71 5.02 1.97; C 5.46 6.20 1.99; C 5.17 7.27 3.00; O 6.76 6.30 1.46"}}, {"copies": 4, "per_nm²": 2.5, "each_further_copy_eV": {"rev-vdW-DF2": 4.3, "r²SCAN+rVV10": 4.61, "optB88-vdW": 4.14, "RPBE": 7.19, "range": "3.05 eV, 60% of their mean size (0.47 eV without RPBE)", "signs": "agree"}, "mean_of_all_copies_eV": {"rev-vdW-DF2": 3.85, "r²SCAN+rVV10": 4.2, "optB88-vdW": 3.69, "RPBE": 6.44}, "in_rev-vdW-DF2": {"copies_by_their_bonds": {"C to 1 Co (×2); C to 1 Si; O to 1 Si (×2)": 4}, "bonds_to_the_slab_Å": {"C–Co": "2.23 to 2.28", "C–Si": "1.94", "O–Si": "1.71 to 1.72"}, "to_the_nearest_other_copy_Å": "3.41", "mean_bader_charge_e": -2.18, "work_function_eV": 3.96, "largest_move_of_a_slab_atom_Å": 0.3, "structure_Å": "C 3.26 10.49 2.63; C 2.56 9.57 1.65; O 3.34 8.37 1.47; C 1.11 9.38 2.02; C 0.27 8.27 2.04; C -0.88 8.18 3.00; O 0.66 7.02 1.54; C 12.00 4.31 2.63; C 11.30 3.39 1.65; O 12.07 2.19 1.47; C 9.84 3.20 2.02; C 9.01 2.09 2.04; C 7.85 2.01 3.00; O 9.40 0.85 1.54; C 6.49 5.78 2.63; C 7.12 6.75 1.65; O 8.51 6.42 1.47; C 6.81 8.18 2.01; C 7.58 9.34 2.04; C 7.28 10.46 3.00; O 8.89 9.39 1.54; C 2.12 -0.40 2.63; C 2.75 0.57 1.65; O 4.14 0.24 1.47; C 2.45 2.01 2.01; C 3.21 3.17 2.04; C 2.91 4.28 3.00; O 4.52 3.21 1.54"}}, {"copies": 5, "per_nm²": 3.1, "each_further_copy_eV": {"rev-vdW-DF2": 5.73, "r²SCAN+rVV10": 6.2, "optB88-vdW": 5.31, "RPBE": 8.26, "range": "2.95 eV, 46% of their mean size (0.89 eV without RPBE)", "signs": "agree"}, "mean_of_all_copies_eV": {"rev-vdW-DF2": 4.23, "r²SCAN+rVV10": 4.6, "optB88-vdW": 4.02, "RPBE": 6.8}, "in_rev-vdW-DF2": {"copies_by_their_bonds": {"C to 1 Co (×2); C to 1 Si; O to 1 Si (×2)": 2, "O to 1 Co; O to 1 Si": 2, "C to 1 Co; C to 1 Co and 1 Si; C to 1 Si; O to 1 Si (×2)": 1}, "bonds_to_the_slab_Å": {"C–Co": "2.21 to 2.30", "C–Si": "1.92 to 2.43", "O–Co": "1.92 to 1.97", "O–Si": "1.71 to 1.77"}, "to_the_nearest_other_copy_Å": "2.72 to 3.01", "mean_bader_charge_e": -1.68, "work_function_eV": 3.33, "largest_move_of_a_slab_atom_Å": 0.34, "structure_Å": "C 3.37 9.97 2.81; C 2.56 9.36 1.67; O 3.22 8.14 1.30; C 1.09 9.26 2.00; C 0.20 8.19 2.02; C -0.97 8.17 2.98; O 0.57 6.93 1.57; C 6.20 5.92 2.52; C 7.01 6.81 1.59; O 8.38 6.41 1.51; C 6.78 8.24 1.97; C 7.62 9.35 1.99; C 7.39 10.45 2.97; O 8.90 9.37 1.45; C 2.00 -0.40 2.59; C 2.72 0.53 1.62; O 4.07 0.11 1.48; C 2.52 1.97 2.02; C 3.34 3.09 2.04; C 3.16 4.19 3.05; O 4.61 3.11 1.47; C 10.79 1.10 3.64; C 9.49 0.85 2.91; O 9.61 0.69 1.60; C 8.31 0.82 3.62; C 7.00 0.67 3.10; C 5.81 0.94 3.99; O 6.75 0.32 1.91; C 12.78 4.39 3.19; C 11.43 4.16 2.62; O 11.42 3.40 1.52; C 10.29 4.54 3.27; C 8.97 4.02 3.07; C 8.10 4.01 4.30; O 8.52 3.47 2.03"}}, {"copies": 6, "per_nm²": 3.7, "each_further_copy_eV": {"rev-vdW-DF2": 5.92, "r²SCAN+rVV10": 6.29, "optB88-vdW": 5.57, "RPBE": 9.23, "range": "3.66 eV, 54% of their mean size (0.72 eV without RPBE)", "signs": "agree"}, "mean_of_all_copies_eV": {"rev-vdW-DF2": 4.51, "r²SCAN+rVV10": 4.88, "optB88-vdW": 4.28, "RPBE": 7.21}, "in_rev-vdW-DF2": {"copies_by_their_bonds": {"C to 1 Co; C to 1 Si (×2); O to 1 Si (×2)": 2, "C to 1 Co; O to 1 Co and 1 Si; O to 1 Si": 1, "O to 1 Co and 1 Si; O to 1 Si": 1, "O to 1 Co; O to 2 Si": 1, "O to 1 Co; O to 1 Si": 1}, "bonds_to_the_slab_Å": {"C–Co": "2.04 to 2.11", "C–Si": "1.94 to 1.99", "O–Co": "1.91 to 2.08", "O–Si": "1.68 to 1.99"}, "to_the_nearest_other_copy_Å": "2.69 to 2.81", "mean_bader_charge_e": -1.72, "work_function_eV": 2.98, "largest_move_of_a_slab_atom_Å": 0.33, "structure_Å": "C 3.60 5.08 3.00; C 3.92 6.21 2.06; O 2.81 6.54 1.22; C 4.59 7.26 2.80; C 5.05 8.50 2.52; C 5.97 9.22 3.44; O 4.78 9.17 1.35; C -0.21 6.03 4.07; C 0.33 6.87 2.95; O 0.05 6.40 1.75; C 1.08 7.99 3.30; C 1.73 8.97 2.56; C 2.52 10.03 3.26; O 1.67 9.02 1.24; C 7.95 5.99 3.17; C 8.26 6.40 1.73; O 7.22 7.29 1.35; C 9.66 6.96 1.50; C 9.96 8.47 1.67; C 10.52 8.71 3.06; O 8.87 9.37 1.48; C -2.67 3.38 2.99; C -1.29 3.14 2.52; O -1.12 3.28 1.18; C -0.26 2.82 3.35; C 1.13 2.78 3.02; C 2.13 2.45 4.09; O 1.56 3.09 1.88; C 6.42 2.73 2.75; C 5.67 2.20 1.54; O 4.50 2.99 1.38; C 5.46 0.68 1.58; C 4.09 0.00 1.55; C 3.80 -0.88 2.74; O 2.97 0.85 1.40; C 4.62 12.63 3.47; C 5.93 12.38 2.77; O 5.81 12.12 1.48; C 7.08 12.36 3.51; C 8.44 12.10 3.18; C 9.30 11.75 4.37; O 8.98 12.12 2.04"}}, {"copies": 7, "per_nm²": 4.3, "each_further_copy_eV": {"rev-vdW-DF2": 7.31, "r²SCAN+rVV10": 8.37, "optB88-vdW": 6.66, "RPBE": 8.62, "range": "1.96 eV, 25% of their mean size (1.71 eV without RPBE)", "signs": "agree"}, "mean_of_all_copies_eV": {"rev-vdW-DF2": 4.91, "r²SCAN+rVV10": 5.38, "optB88-vdW": 4.62, "RPBE": 7.41}, "in_rev-vdW-DF2": {"copies_by_their_bonds": {"O to 1 Co; O to 2 Si": 4, "O to 1 Si": 2, "O to 1 Co; O to 1 Si": 1}, "bonds_to_the_slab_Å": {"O–Co": "1.96 to 2.09", "O–Si": "1.77 to 2.17"}, "to_the_nearest_other_copy_Å": "2.71 to 2.92", "mean_bader_charge_e": -0.95, "work_function_eV": 2.9, "largest_move_of_a_slab_atom_Å": 0.2, "structure_Å": "C 8.15 4.92 3.03; C 7.55 6.18 2.55; O 7.66 6.34 1.21; C 6.98 7.11 3.38; C 6.52 8.46 3.16; C 6.12 9.23 4.40; O 6.46 9.10 2.08; C 3.67 -1.50 2.89; C 3.33 -0.11 2.49; O 3.26 0.07 1.13; C 3.14 0.91 3.36; C 2.74 2.27 3.12; C 2.45 3.08 4.36; O 2.52 2.80 1.99; C 6.58 12.40 3.02; C 5.23 12.21 2.51; O 5.18 12.19 1.16; C 4.17 12.03 3.36; C 2.78 11.85 3.16; C 2.00 11.63 4.44; O 2.15 11.87 2.06; C 1.86 8.30 2.94; C 0.68 7.46 2.63; O 0.77 6.77 1.50; C -0.40 7.39 3.46; C -1.64 6.69 3.29; C -2.41 6.50 4.58; O -2.11 6.22 2.21; C 12.91 4.02 2.61; C 11.55 3.50 2.88; O 10.78 3.23 1.84; C 11.22 3.24 4.20; C 10.03 2.69 4.79; C 10.07 2.45 6.30; O 8.99 2.39 4.18; C 6.14 2.25 3.22; C 5.45 3.42 2.64; O 5.31 3.32 1.31; C 5.04 4.45 3.44; C 4.38 5.68 3.19; C 3.92 6.43 4.44; O 4.12 6.21 2.07; C -3.98 12.70 5.74; C -3.92 12.36 4.25; O -3.97 13.28 3.42; C -3.79 10.97 3.94; C -3.78 10.31 2.73; C -3.57 8.85 2.72; O -3.86 10.85 1.51"}}, {"copies": 8, "per_nm²": 4.9, "mean_of_all_copies_eV": {"rev-vdW-DF2": 5.1, "r²SCAN+rVV10": 5.66, "optB88-vdW": 4.78, "RPBE": 7.52}, "in_rev-vdW-DF2": {"copies_by_their_bonds": {"O to 1 Co; O to 2 Si": 4, "O to 1 Si": 3, "O to 1 Co": 1}, "bonds_to_the_slab_Å": {"O–Co": "1.96 to 2.06", "O–Si": "1.73 to 2.18"}, "to_the_nearest_other_copy_Å": "2.76 to 2.92", "mean_bader_charge_e": -0.87, "work_function_eV": 3.58, "largest_move_of_a_slab_atom_Å": 1.53, "structure_Å": "C 7.88 5.17 2.35; C 7.54 6.59 2.60; O 7.31 7.33 1.51; C 7.55 7.13 3.85; C 7.51 8.53 4.19; C 7.40 8.89 5.66; O 7.56 9.43 3.34; C 4.40 -0.62 3.11; C 3.65 0.50 2.53; O 3.49 0.38 1.19; C 3.19 1.47 3.35; C 2.47 2.70 3.21; C 2.25 3.36 4.56; O 2.08 3.25 2.15; C 6.59 12.40 3.45; C 5.14 12.40 3.74; O 4.30 12.43 2.69; C 4.73 12.31 5.05; C 3.42 12.16 5.63; C 3.35 12.18 7.16; O 2.36 12.00 5.00; C 2.06 6.25 3.08; C 0.70 6.22 2.55; O 0.69 6.20 1.21; C -0.38 6.19 3.37; C -1.77 6.26 3.10; C -2.64 6.47 4.30; O -2.31 6.21 1.95; C 4.85 9.36 2.86; C 3.43 9.33 2.47; O 3.21 9.08 1.15; C 2.40 9.45 3.35; C 1.01 9.15 3.15; C 0.25 9.01 4.45; O 0.41 9.00 2.05; C 12.48 3.05 3.27; C 11.04 3.12 3.63; O 10.18 3.06 2.60; C 10.67 3.20 4.94; C 9.36 3.30 5.57; C 9.38 3.20 7.08; O 8.29 3.52 4.98; C 6.45 1.97 3.07; C 5.65 3.09 2.57; O 5.46 3.11 1.21; C 5.26 4.10 3.40; C 4.86 5.45 3.18; C 4.67 6.22 4.48; O 4.71 6.05 2.08; C -3.07 11.97 6.81; C -3.51 12.32 5.39; O -4.07 13.44 5.22; C -3.22 11.36 4.38; C -3.40 11.36 2.99; C -2.91 10.11 2.30; O -3.91 12.28 2.25"}}], "denser_layers": "The search stopped once further copies bound over 3.5 eV more weakly than a lone one on PET-MAD. The last rows may lie past any real saturation.", "unevenness": "In rev-vdW-DF2 these counts lie above patches of a thinner and a denser layer: 7 (0.42 eV a cell). Either the copies gather into islands, or the denser layer rebuilds the face, or the cell or the search missed a lower arrangement.", "whether_the_methods_agree_on_further_copies": {"margin_eV": 0.05, "on_each_member's_sign": {"agree": 7, "disagree": 0}, "on_each_pair's_order": {"agree": 19, "disagree": 2}}, "doubts": ["Some of these results are doubtful; see the notes after them."], "notes_on_the_results": {"doubts": ["With 8 in the cell, atoms of the slab move by up to 1.5 Å, which the listed structures don't show. So those energies include a lifting of atoms or a rebuilding of the face, which wasn't searched for itself. They can lie several eV a cell above the lowest, so no further copy's energy is listed between such a row and the next."]}, "run_times": ["a search for a fragment's layers with the learned potential PET-MAD (232 atoms): 7,067 s on 16 vCPUs (AMD EPYC).", "anneals by molecular dynamics, and relaxations with a learned potential, and not DFT, 8 runs (134 to 232 atoms): 105 to 150 s each on one shared H100.", "relaxations with a learned potential, and not DFT, 8 runs (134 to 232 atoms): 3 to 6 s each on one shared H100.", "rev-vdW-DF2 relaxation of a slab in our DFT code, 35 runs (120 to 232 atoms): 55 to 1,531 s each on 16 vCPUs (AMD EPYC, Intel Xeon).", "rev-vdW-DF2 single point on a slab in our DFT code, with a search for lower electronic states, 10 runs (120 to 232 atoms): 70 to 878 s each on 16 vCPUs (AMD EPYC, Intel Xeon).", "r²SCAN+rVV10 single point on a slab in our DFT code, with a search for lower electronic states, 9 runs (120 to 232 atoms): 195 to 541 s each on 16 vCPUs (AMD EPYC, Intel Xeon).", "optB88-vdW single point on a slab in our DFT code, with a search for lower electronic states, 9 runs (120 to 232 atoms): 33 to 230 s each on 16 vCPUs (AMD EPYC, Intel Xeon).", "RPBE single point on a slab in our DFT code, with a search for lower electronic states, 9 runs (120 to 232 atoms): 49 to 156 s each on 16 vCPUs (AMD EPYC, Intel Xeon)."]}